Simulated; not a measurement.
{"formula": "CsBiZnTe3", "space_group": "Cmcm", "property": "Bader charges", "method": {"name": "r²SCAN+rVV10, with Bader's analysis of the density", "program": "our DFT code", "known_error": "In our tests on over 100 crystals, our DFT code's and VASP's mean charges of an element differed by 0.01 e in the median, and by about 0.3 e at most, in perchlorates, where our DFT code's match a calculation with all the electrons."}, "notes": ["A Bader charge is not an oxidation state: in a salt it's usually smaller, and in an alloy it also counts how the atoms share the space.", "Our own script averages the atoms' charges, and gives any maximum of the density on a bond between two like atoms of a non-metal or metalloid to those atoms.", "The values leave out spin–orbit coupling.", "The remaining notes are on the crystal's structure and ground state.", "The ground state's two gaps alone don't show whether spin–orbit coupling has inverted the bands.", "Without spin–orbit coupling, the gap in r²SCAN+rVV10 of a compound of Pb, Bi or Po can be far wider than the real one, as it is in PbTe and Bi₂Te₃.", "With spin–orbit coupling a gap in r²SCAN+rVV10 is usually too narrow, unless the bands are inverted, so it needn't be nearer the real one than the gap without."], "values": {"mean_charges_e": {"Cs": 0.78, "Bi": 0.89, "Zn": 0.55, "Te": -0.74}, "mean_basin_volumes_Å3": {"Cs": 39.3, "Bi": 25.4, "Zn": 16.9, "Te": 45.5}}, "structure": {"cell": {"a": 4.457, "b": 16.581, "c": 11.798}, "sites": [["Cs", "4c", 0, 0.2585, 0.25], ["Bi", "4a", 0, 0, 0], ["Zn", "4c", 0, 0.5453, 0.25], ["Te", "4c", 0, 0.9461, 0.25], ["Te", "8f", 0, 0.3734, 0.5564]], "relaxed_in": "r²SCAN+rVV10", "starting_structure": "a calculated one, made by putting other elements into a structure from the Materials Project or the Crystallography Open Database and relaxing it with the learned potential PET-OMat"}, "ground_state": {"method": "r²SCAN+rVV10", "program": "our DFT code", "energy_above_hull_meV_per_atom": 1, "magnetic_order": "none"}, "run_times": {"this_property": ["Our DFT code, r²SCAN+rVV10 single point with Bader charges (12 atoms, 120 k-points): 46 s on 4 vCPUs (AMD EPYC)."]}}